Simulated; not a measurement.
{"formula": "LaNiC2", "space_group": "Amm2", "property": "sound speeds, the Debye temperature, and rough estimates of the thermal conductivity", "method": {"name": "Christoffel's equation for sound, starting from the crystal as relaxed in vdW-DF3-opt2", "program": "VASP 6.6.1", "run_in": "vdW-DF3-opt2", "by_quantity": ["Debye temperature, longitudinal speed of sound, transverse speed of sound: vdW-DF3-opt2, from the elastic constants"], "in_general": "The elastic constants, from strained cells in the ground state's own method, give the speeds and the Debye temperature. Cahill's model gives the conductivity of a glass, and Slack's formula a rough one for the crystal, with no scattering calculated and the anharmonicity guessed from Poisson's ratio. In our test on 51 measured crystals, with r²SCAN's elastic constants, Slack's was typically off by a factor of 2.6, either way. The ground state's own program gives the stresses. Our own scripts fit the elastic constants to them, and apply the published formulas."}, "structure": {"cell": {"a": 3.959, "b": 4.545, "c": 6.107}, "sites": [["La", "2a", 0, 0, 0], ["Ni", "2b", 0.5, 0, 0.3878], ["C", "4e", 0.5, 0.1498, 0.6983]], "relaxed_in": "vdW-DF3-opt2", "starting_structure": "a calculated one from the Materials Project"}, "values": {"longitudinal_sound_speed_of_a_polycrystal_in_km/s": 6.1, "shear_sound_speed_of_a_polycrystal_in_km/s": 3.46, "Debye_mean_of_the_sound_speeds_in_km/s": 3.83, "highest_sound_speed_in_any_direction_in_km/s": 6.82, "lowest_sound_speed_in_any_direction_in_km/s": 3.09, "acoustic_impedance_of_a_polycrystal_in_MRayl": 40.8, "Debye_temperature_from_the_elastic_constants_in_K": 476, "least_lattice_thermal_conductivity_at_300_K_by_Cahill's_model_in_W/(m_K)": 1.08, "lattice_thermal_conductivity_at_300_K_by_Slack's_formula_in_W/(m_K)": null}, "notes_on_the_results": {"notes": ["Sound, from the elastic constants by VASP's vdW-DF3-opt2: in a polycrystal 6.10 km/s lengthwise and 3.46 in shear, from a bulk modulus of 142 GPa, a shear modulus of 80.4 GPa and a density of 6.70 g/cm³. Its acoustic impedance is 40.8 MRayl.", "The three waves' speeds in km/s are 5.36, 3.51 and 3.20 along a; 6.72, 4.02 and 3.20 along b; 6.04, 4.02 and 3.51 along c. Over all directions they range from 3.09 to 6.82.", "Debye temperature: 476 K, from a mean speed of 3.83 km/s, which is over the single crystal's directions and weights the slowest waves most.", "Cahill's model gives 1.08 W/(m K) at 300 K for the conductivity that its lattice would have as a glass, which is roughly the least that it could have.", "In vdW-DF3-opt2 it is a metal, whose electrons carry and scatter heat, so Slack's estimate is left out."]}, "run_times": {"this_calculation": ["The learned potential PET-OMat, finite-difference Hessian to precondition DFT's relaxation, 6 runs (4 atoms): 10 to 12 s each on 4 vCPUs (AMD EPYC), summing to 64 s.", "VASP, vdW-DF3-opt2 relaxation in a fixed cell for the elastic constants, 6 runs (4 atoms, 19×19×19 k-mesh): from 35 min (3 steps) to 50 min (4 steps) on 16 vCPUs (AMD EPYC), summing to 3.9 h.", "Together these used 63 vCPU-hours."]}}